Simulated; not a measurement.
{"reaction": "[Ru(C₄H₄O₆)(H₂O)₄]⁺ + e⁻ ⇌ [Ru(C₄H₄O₆)(H₂O)₃] + H₂O", "what": "Reduction of Ru(III) with 1 × L-tartrate, at a net charge of +1, to Ru(II), with no proton", "ligand": {"name": "L-tartrate", "as_a_neutral_molecule": "C₄H₆O₆", "SMILES_without_its_movable_protons,_and_with_its_donors_numbered": "[O-:2]C(=[O:3])[C@H]([O-:1])[C@@H]([O-:6])C([O-:4])=[O:5]"}, "about": "An equilibrium in water at 25 °C and infinite dilution, of the sort that decides what wet etches, cleans and polishes dissolve and keep in solution. A complex here has one central atom, and is given in its lowest form found, with whatever number of bound waters that has. Ions and ligands are crossed to fill series, so many of these species would really precipitate, polymerise or react further, or form too slowly to be seen, and none of that is considered.", "series": ["Reduction of M(III) with 1 × L-tartrate, at a net charge of +1, to M(II), with no proton", "Reduction of Ru(III) with 1 × L, at a net charge of +1, to Ru(II), with no proton", "Reduction of Ru(III) with n × L-tartrate, at a net charge of +3 − 2n, to Ru(II), with no proton", "Reduction of Ru(III) with 1 × L-tartrate, at a net charge of q, to Ru(II), with no proton"], "method": {"solvent": "There are two models of the water, both inside a continuum. The fuller one gives each solute 12 explicit outer waters, beyond any that are bound to its centre. The other has no outer waters. The continuum has no hydrogen bonds, and hydrates small or highly charged ions too weakly, so without outer waters a reaction that neutralises charge is often too favourable by many powers of ten.", "structures": "The learned potential OrbMol-v2, with a cheap continuum and corrections from DFT, searched the number of bound waters, the donors, the protons' places, the shape and the conformation. The lowest forms were then relaxed in B3LYP-D4 by PySCF, in C-PCM water with SMD's radii, with def2-SVP on H to F, def2-TZVP on heavier atoms (less the main groups' f functions), and diffuse functions on N, chalcogens and halogens. They were ranked by their free energy in ωB97M-V, the main method, less 8 kJ/mol for each bound water, which is our estimate of its gain from outer waters. The lowest was given outer waters, as were any close second and any likely form with one or two more bound waters, which may last only among outer ones. The lowest of those was then taken, by that method and the potential's vibrations, or by DFT's own where those were in doubt. It's used in every method. The model with no outer waters uses the form from which that cluster was begun, which needn't be its own lowest. Except under its clusters, a species is described below as it is with no outer waters.", "outer_waters": "The learned potential searched about 250 arrangements of the outer waters on that form, and B3LYP-D4 relaxed the whole of the likeliest cluster in which the solute keeps its protons and ligands. Its vibrations are from one-sided differences of DFT's forces, less the potential's estimate of their anharmonic error. A solute X has the chemical potential of X(H₂O)₁₂, less that of (H₂O)₁₂ at a twelfth of the liquid's concentration. One minimum so stands for the liquid's many arrangements. Bound waters may come off as it relaxes, which leaves more than 12 outer ones, and those further ones are subtracted at water's own chemical potential. The solute's conformation isn't searched again among the waters, so it may keep an inner hydrogen bond that they would really open. A free ligand, or an ion with only water's ligands, usually has the mean of two or three independent searches. Any CCSD(T) value with outer waters is ωB97M-V's, plus what CCSD(T) changes in the reaction without them, in which each proton is for this counted as H₃O⁺ less H₂O. There is none if a species has another form among the waters.", "free_energies": "All methods share the terms for nuclear motion: a rigid rotor with B3LYP-D4's unscaled harmonic vibrations, from differences of its forces, with Grimme's free-rotor entropy for modes under about 100 cm⁻¹. Small imaginary wavenumbers, which waters' nearly free turns often give, count as real. The terms include the spin's multiplicity and the symmetry number, which for a complex and its clusters is that of its donors on the nearest ideal polyhedron, halved if it's chiral and its ligand isn't. A linear complex has the whole molecule's, if that is larger. Other forms, conformers and orbital degeneracy aren't counted. Solutes are at 1 mol/L, and water is the pure liquid.", "energies": "Final energies are single points by PySCF, in the def2-TZVPD basis with density fitting, in SMD's continuum of water at 25 °C, with SMD18's radii for Br and I and at least 2 Å for each metal. Elements past Kr have def2's scalar-relativistic core potentials, and there is no other relativity, no spin–orbit coupling and no counterpoise correction. The second continuum is C-PCM, with 1.2 times the van der Waals radii (1.32 Å for H, and at least 2.4 Å for metals) and no surface tensions. The values in a vacuum are on the same structures. There most ions with two or more negative charges don't bind their last electrons, which only the basis holds in. Open shells are unrestricted. Several fillings of the centre's open shell were tried where its levels lie close. ", "water": "With outer waters, a water molecule's chemical potential is the step from (H₂O)₁₂ to (H₂O)₁₃, by the means of about 16 searches of each. Without them, it's that of one molecule in the continuum, at 55.34 mol/L.", "protons": "With outer waters, the proton's chemical potential is calculated, as the step from (H₂O)₁₂ to H⁺(H₂O)₁₂. Without them it isn't calculated: its hydration free energy is −1112.5 kJ/mol, which Tissandier and colleagues derived from measurements (as given by Kelly, Cramer and Truhlar, J. Phys. Chem. B 111, 408).", "electrons": "The electron is at the standard hydrogen electrode, with H₂ gas at 1 bar calculated in the same method.", "properties": "Charges, spins and Wiberg's bond orders are of ωB97M-V's orbitals in SMD, in intrinsic atomic orbitals that are built on the free atoms' Hartree–Fock orbitals. The frontier levels are that calculation's too, where the lowest empty one is often a diffuse state, and the dipole is about the centre of mass.", "tests": "Of 464 species that were searched again with twice the starts, 13 came out over 14 kJ/mol lower with outer waters, which is 2.5 powers of ten in a constant, and 13 as much higher. The largest fall was 25 kJ/mol. Of 925 searches of outer waters on ions that had several, 1 ended over 25 kJ/mol above their middle one, or the lower of two. Such a stray is left out, but wouldn't be noticed in a complex with a ligand, which nearly always has only one. In 189 reactions with no outer waters, ωB97M-V/def2-QZVPPD was 2.9 kJ/mol from the main method on average (4.2% of their free energies' mean size). In 189 reactions with no outer waters, ωB97M-V by Psi4 was 0.9 kJ/mol from the main method on average (1.3% of their free energies' mean size).", "runs": "The runs below include those on rival forms, whose warnings needn't apply to the forms that are used."}, "doubts": ["Some of these results are doubtful; see the notes after them."], "results": [{"model": "with 12 outer waters", "equation": "[Ru(C₄H₄O₆)(H₂O)₄]⁺ + e⁻ ⇌ [Ru(C₄H₄O₆)(H₂O)₃] + H₂O", "known_error": "Against 76 potentials that were measured, or follow from measured constants, ωB97M-V's values with 12 outer waters were 0.20 V off on average (34% of their mean size), with a mean error of +0.12. The other methods' average misses were: PBE0-D3(BJ) 0.19, r²SCAN-D4 0.31, CCSD(T) 0.08 (on 12). Between like-charged cases that differ only in the ion or the ligand, the 104 changes were off by 35% of their measured mean size, and 96% of the 83 of 0.2 V or more had the right sign. Within one oxidation state, the 46 changes were off by 14% of their measured mean size, and 100% of the 35 of 0.2 V or more had the right sign. The check of ωB97M-V, whose marks were 0.3 V, 50% and 85%, was passed. For the 4 with this case's charges, the mean error was +0.19. For the 5 with this ion, the mean error was +0.05, with a standard deviation of 0.07. Too few have this ligand to give an error for those.", "scatter": "Independent searches of one solute's outer waters scatter by about 6 kJ/mol, which here is a standard deviation of about 0.08 in the value.", "standard potential against the hydrogen electrode, in V": {"ωB97M-V": -0.01, "PBE0-D3(BJ)": -0.22, "r²SCAN-D4": -0.53}, "agreement": "The 3 methods agree in sign, and span 0.52. They share the structures and the model of the water, whose errors aren't in that spread."}, {"model": "with no outer waters", "equation": "[Ru(C₄H₄O₆)(H₂O)₄]⁺ + e⁻ ⇌ [Ru(C₄H₄O₆)(H₂O)₃] + H₂O", "known_error": "Against 76 potentials that were measured, or follow from measured constants, ωB97M-V's values with no outer waters were 0.47 V off on average (83% of their mean size), with a mean error of +0.43. The other methods' average misses were: PBE0-D3(BJ) 0.36, r²SCAN-D4 0.27, LC-ωPBE-D3(BJ) 0.44, CCSD(T) 0.29 (on 12). Between like-charged cases that differ only in the ion or the ligand, the 104 changes were off by 29% of their measured mean size, and 99% of the 83 of 0.2 V or more had the right sign. Within one oxidation state, the 46 changes were off by 18% of their measured mean size, and 100% of the 35 of 0.2 V or more had the right sign. The check of ωB97M-V, whose marks were 0.3 V, 50% and 85%, was missed. For the 4 with this case's charges, the mean error was +0.48. For the 5 with this ion, the mean error was +0.47, with a standard deviation of 0.24. Too few have this ligand to give an error for those.", "standard potential against the hydrogen electrode, in V": {"ωB97M-V": 0.4, "PBE0-D3(BJ)": 0.01, "r²SCAN-D4": -0.27, "LC-ωPBE-D3(BJ)": 0.1}, "agreement": "The 4 methods differ in sign, and span 0.67, or 168% of ωB97M-V's value. They share the structures and the model of the water, whose errors aren't in that spread.", "in_another_continuum": {"ωB97M-V in C-PCM": 0.52}}], "free_energy's_parts_kJ_per_mol, with H₂ as the reductant": {"ωB97M-V energy in a vacuum": 983.4, "ωB97M-V SMD solvation": 143.6, "the protons' cited hydration": -1112.5, "B3LYP-D4 nuclear motion, with spin and symmetry": -53.1, "total with no outer waters": -38.6, "ωB97M-V change to the model with outer waters": 39.2, "total with 12 outer waters": 0.6}, "species": [{"species": "[Ru(C₄H₄O₆)(H₂O)₄]⁺", "spin": "doublet", "spins_tried": ["doublet"], "ωB97M-V_⟨S²⟩": 0.753, "coordination_number": 6, "shape": "octahedral", "opposite_each_other": ["H₂O and H₂O", "H₂O and alcohol O of C₄H₄O₆", "H₂O and carboxyl O of C₄H₄O₆"], "bonds_to_the_centre": [{"donor": "alcohol O of C₄H₄O₆", "B3LYP-D4_lengths_Å": [1.917], "ωB97M-V_bond_orders": [0.75]}, {"donor": "carboxyl O of C₄H₄O₆", "B3LYP-D4_lengths_Å": [2.042], "ωB97M-V_bond_orders": [0.42]}, {"donor": "H₂O", "B3LYP-D4_lengths_Å": [2.062, 2.075, 2.123, 2.138], "ωB97M-V_bond_orders": [0.38, 0.34, 0.28, 0.28]}], "ωB97M-V_charges_e": {"Ru": 1.33, "C₄H₄O₆": -1.08, "H₂O, on average": 0.19}, "ωB97M-V_spin_on_the_centre": 0.85, "the_ligands'_movable_protons_are_on": {"alcohol O": 1, "carboxyl O": 1}, "most_positive_proton": {"on": "O", "ωB97M-V_charge_e": 0.448, "B3LYP-D4_bond_length_Å": 0.973}, "ωB97M-V_levels_eV": {"highest filled": -9.206, "lowest empty": -0.66}, "ωB97M-V_dipole_D": 17.61, "ωB97M-V_SMD_solvation_energy_kJ_per_mol": -448.6, "B3LYP-D4_zero_point_energy_kJ_per_mol": 513.9, "symmetry_number": 1, "searched": {"relaxations by the learned potential": 1056, "constitutions ranked by DFT": 119, "forms that DFT began to relax": 25}, "other_forms": [{"form": "[Ru(C₄H₄O₆)(H₂O)₄]⁺", "spin": "doublet", "shape": "octahedral", "donors": {"alcohol O of C₄H₄O₆": 1, "carboxyl O of C₄H₄O₆": 1, "H₂O": 4}, "the_ligands'_movable_protons_are_on": {"carboxyl O": 1, "alcohol O": 1}, "free_energy_above_it_with_no_outer_waters_kJ_per_mol": {"ωB97M-V": 3.6, "PBE0-D3(BJ)": 0.2, "r²SCAN-D4": -0.3, "LC-ωPBE-D3(BJ)": 3.0}}, {"form": "[Ru(C₄H₅O₆)(OH)(H₂O)₄]⁺", "spin": "doublet", "shape": "octahedral", "donors": {"carboxyl O of C₄H₅O₆": 1, "OH": 1, "H₂O": 4}, "the_ligands'_movable_protons_are_on": {"alcohol O": 2, "carboxyl O": 1}, "free_energy_above_it_with_no_outer_waters_kJ_per_mol": {"ωB97M-V": 17.0, "PBE0-D3(BJ)": 17.1, "r²SCAN-D4": 16.8, "LC-ωPBE-D3(BJ)": 21.9}}], "B3LYP-D4_harmonic_wavenumbers_cm⁻¹": "41 53 66 103 123 131 141 147 157 165 166 177 188 199 202 240 258 276 313 328 334 366 402 407 408 421 441 456 462 516 520 535 597 605 608 656 688 712 740 756 779 798 843 897 916 1004 1037 1069 1118 1178 1211 1259 1302 1325 1360 1374 1406 1584 1588 1604 1631 1667 1770 3069 3076 3179 3691 3710 3723 3728 3751 3779 3788 3793 3804", "B3LYP-D4_atoms_Å": "Ru 0.000 0.000 0.000; O 0.049 0.768 1.892; C -0.143 2.047 1.943; O -0.190 2.694 2.991; C -0.304 2.738 0.576; O -0.444 1.803 -0.474; C 0.908 3.659 0.330; O 2.098 2.918 0.523; C 0.844 4.240 -1.081; O -0.211 5.034 -1.241; O 1.662 4.013 -1.948; H -1.202 3.377 0.625; H 0.853 4.498 1.043; O 0.525 -1.988 0.527; O -0.149 -0.727 -2.005; O -2.001 -0.457 0.306; O 2.012 0.388 -0.234; H 0.672 -1.124 -2.344; H 2.213 1.339 0.001; H 0.427 -2.238 1.462; H -2.332 -1.259 -0.134; H 2.875 3.495 0.460; H -0.375 -0.027 -2.642; H -0.231 5.390 -2.150; H 2.330 0.247 -1.142; H 0.132 -2.707 0.004; H -2.278 -0.510 1.238", "forms_compared_with_outer_waters": {"about": "Each is from its own search, and as DFT left it. Their free energies are by ωB97M-V and the learned potential's vibrations, and are unsure by about 10 kJ/mol. ", "forms": [{"form": "[Ru(C₄H₄O₆)(H₂O)₄]⁺", "spin": "doublet", "shape": "octahedral", "donors": {"carboxyl O of C₄H₄O₆": 1, "alcohol O of C₄H₄O₆": 1, "H₂O": 4}, "the_ligands'_movable_protons_are_on": {"alcohol O": 1, "carboxyl O": 1}, "free_energy_kJ_per_mol": 0}, {"form": "[Ru(C₄H₅O₆)(OH)(H₂O)₄]⁺", "spin": "doublet", "shape": "octahedral", "donors": {"carboxyl O of C₄H₅O₆": 1, "OH": 1, "H₂O": 4}, "the_ligands'_movable_protons_are_on": {"alcohol O": 2, "carboxyl O": 1}, "free_energy_kJ_per_mol": 27}]}, "its_clusters_with_outer_waters": [{"hydrogen_bonds_given_to_the_outer_waters": 8, "hydrogen_bonds_taken_from_them": 5, "ωB97M-V_charge_on_them_e": 0.45, "B3LYP-D4_bonds_to_the_centre_Å": {"alcohol O of C₄H₄O₆": [1.946], "carboxyl O of C₄H₄O₆": [2.058], "H₂O": [2.057, 2.06, 2.087, 2.135]}, "ωB97M-V_chemical_potential_less_that_with_no_outer_waters_kJ_per_mol": -62.9}], "the_first_cluster's_B3LYP-D4_atoms_Å": "Ru 0.000 0.000 0.000; O 0.110 0.782 1.900; C -0.106 2.054 1.958; O -0.247 2.675 3.020; C -0.178 2.776 0.605; O -0.319 1.864 -0.459; C 1.090 3.640 0.426; O 2.230 2.851 0.713; C 1.136 4.174 -1.004; O 0.058 4.847 -1.337; O 2.083 3.973 -1.750; H -1.042 3.458 0.635; H 1.026 4.502 1.113; O 0.418 -1.973 0.538; O -0.277 -0.624 -2.023; O -2.003 -0.340 0.317; O 2.032 0.290 -0.171; H 0.399 -1.248 -2.413; H 2.280 1.218 0.068; H 0.054 -2.250 1.434; H -2.365 -1.078 -0.232; H 3.038 3.371 0.579; H -0.326 0.170 -2.613; H -0.033 4.919 -2.348; H 2.476 0.039 -1.031; H 0.190 -2.694 -0.104; H -2.272 -0.479 1.272; O -0.337 1.855 -3.188; H 0.630 1.832 -3.406; H -0.362 2.065 -2.223; O 3.159 -0.515 -2.424; H 2.635 -1.327 -2.638; H 4.086 -0.790 -2.367; O -2.652 -0.765 2.852; H -3.585 -0.918 3.066; H -2.306 -0.136 3.542; O 1.384 -2.483 -2.958; H 0.931 -3.169 -2.420; H 1.193 -2.688 -3.906; O -0.454 4.588 -3.862; H 0.251 4.770 -4.503; H -0.484 3.605 -3.780; O -0.266 -3.892 -1.244; H -0.357 -4.805 -0.931; H -1.177 -3.560 -1.414; O 0.932 -2.966 -5.615; H 0.535 -2.193 -6.048; H 0.299 -3.684 -5.777; O -2.445 -2.233 -1.581; H -1.795 -1.643 -2.027; H -3.222 -2.271 -2.159; O 0.930 -0.621 4.123; H 1.888 -0.610 4.266; H 0.766 -0.062 3.327; O -1.501 0.835 4.736; H -1.099 1.567 4.214; H -0.733 0.259 4.912; O 2.358 1.855 -3.644; H 2.700 1.024 -3.245; H 2.490 2.541 -2.963; O -0.547 -2.607 2.909; H -1.388 -2.098 2.918; H 0.056 -2.051 3.454"}, {"species": "[Ru(C₄H₄O₆)(H₂O)₃]", "spin": "singlet", "spins_tried": ["singlet"], "coordination_number": 6, "shape": "octahedral", "opposite_each_other": ["H₂O and alcohol OH of C₄H₄O₆", "H₂O and carboxyl O of C₄H₄O₆", "H₂O and carboxyl O of C₄H₄O₆"], "bonds_to_the_centre": [{"donor": "carboxyl O of C₄H₄O₆", "B3LYP-D4_lengths_Å": [2.081, 2.085], "ωB97M-V_bond_orders": [0.35, 0.36]}, {"donor": "alcohol OH of C₄H₄O₆", "B3LYP-D4_lengths_Å": [2.115], "ωB97M-V_bond_orders": [0.29]}, {"donor": "H₂O", "B3LYP-D4_lengths_Å": [2.145, 2.159, 2.166], "ωB97M-V_bond_orders": [0.28, 0.26, 0.26]}], "ωB97M-V_charges_e": {"Ru": 0.89, "C₄H₄O₆": -1.37, "H₂O, on average": 0.16}, "the_ligands'_movable_protons_are_on": {"alcohol O, bound to the centre": 1, "alcohol O": 1}, "most_positive_proton": {"on": "O", "ωB97M-V_charge_e": 0.434, "B3LYP-D4_bond_length_Å": 0.971}, "ωB97M-V_levels_eV": {"highest filled": -7.794, "lowest empty": 0.577}, "ωB97M-V_dipole_D": 23.54, "ωB97M-V_SMD_solvation_energy_kJ_per_mol": -274.2, "B3LYP-D4_zero_point_energy_kJ_per_mol": 444.5, "symmetry_number": 1, "searched": {"relaxations by the learned potential": 264, "constitutions ranked by DFT": 32, "forms that DFT began to relax": 9}, "other_forms": [{"form": "[Ru(C₄H₄O₆)(H₂O)₅]", "spin": "singlet", "shape": "octahedral", "donors": {"carboxyl O of C₄H₄O₆": 1, "H₂O": 5}, "the_ligands'_movable_protons_are_on": {"alcohol O": 2}, "free_energy_above_it_with_no_outer_waters_kJ_per_mol": {"ωB97M-V": 6.9, "PBE0-D3(BJ)": 3.6, "r²SCAN-D4": 5.4, "LC-ωPBE-D3(BJ)": 9.8}}], "B3LYP-D4_harmonic_wavenumbers_cm⁻¹": "48 64 73 102 107 117 124 127 136 150 180 199 220 239 285 304 322 357 363 370 385 390 419 423 459 517 536 542 571 585 619 664 676 689 744 755 771 862 873 964 1031 1054 1117 1201 1224 1311 1318 1349 1374 1413 1446 1591 1597 1609 1620 1646 3001 3120 3636 3722 3727 3735 3738 3797 3806 3809", "B3LYP-D4_atoms_Å": "Ru 0.000 0.000 0.000; O 0.406 1.963 -0.573; C -0.633 2.638 -0.910; O -0.614 3.795 -1.356; C -1.978 1.903 -0.748; O -1.879 0.921 0.305; C -2.410 1.144 -2.016; O -2.944 2.063 -2.942; C -1.327 0.276 -2.700; O -0.500 -0.379 -1.984; O -1.368 0.221 -3.944; H -2.768 2.623 -0.496; H -3.190 0.430 -1.685; O 0.555 0.432 2.041; O 1.964 -0.748 -0.432; O -0.517 -2.005 0.636; H -1.937 1.363 1.170; H -2.676 1.732 -3.821; H 1.389 0.925 2.123; H 0.675 -0.360 2.590; H 2.178 -1.591 0.002; H 2.086 -0.917 -1.382; H 0.064 -2.690 0.265; H -1.414 -2.272 0.375", "forms_compared_with_outer_waters": {"about": "Each is from its own search, and as DFT left it. Their free energies are by ωB97M-V and the learned potential's vibrations, and are unsure by about 10 kJ/mol. ", "forms": [{"form": "[Ru(C₄H₄O₆)(H₂O)₃]", "spin": "singlet", "shape": "octahedral", "donors": {"carboxyl O of C₄H₄O₆": 2, "alcohol OH of C₄H₄O₆": 1, "H₂O": 3}, "the_ligands'_movable_protons_are_on": {"alcohol O, bound to the centre": 1, "alcohol O": 1}, "free_energy_kJ_per_mol": 0}, {"form": "[Ru(C₄H₄O₆)(H₂O)₅]", "spin": "singlet", "shape": "octahedral", "donors": {"carboxyl O of C₄H₄O₆": 1, "H₂O": 5}, "the_ligands'_movable_protons_are_on": {"alcohol O": 2}, "free_energy_kJ_per_mol": 5}]}, "its_clusters_with_outer_waters": [{"hydrogen_bonds_given_to_the_outer_waters": 7, "hydrogen_bonds_taken_from_them": 6, "ωB97M-V_charge_on_them_e": 0.21, "B3LYP-D4_bonds_to_the_centre_Å": {"carboxyl O of C₄H₄O₆": [2.078, 2.116], "alcohol OH of C₄H₄O₆": [2.134], "H₂O": [2.149, 2.151, 2.169]}, "ωB97M-V_chemical_potential_less_that_with_no_outer_waters_kJ_per_mol": -39.8}], "the_first_cluster's_B3LYP-D4_atoms_Å": "Ru 0.000 0.000 0.000; O 0.363 1.923 -0.805; C -0.698 2.507 -1.251; O -0.686 3.579 -1.875; C -2.020 1.776 -0.971; O -1.890 0.971 0.205; C -2.448 0.865 -2.139; O -3.042 1.643 -3.153; C -1.320 -0.004 -2.725; O -0.494 -0.557 -1.940; O -1.298 -0.146 -3.970; H -2.817 2.518 -0.821; H -3.185 0.158 -1.710; O 0.589 0.496 2.027; O 1.983 -0.757 -0.337; O -0.435 -1.960 0.770; H -1.871 1.613 0.987; H -2.712 1.275 -3.996; H 0.932 1.421 2.081; H 1.304 -0.125 2.295; H 2.259 -1.253 0.465; H 2.026 -1.396 -1.093; H -0.396 -2.641 0.047; H -1.335 -2.013 1.185; O -1.765 2.869 1.976; H -2.032 2.666 2.905; H -0.809 3.078 2.006; O 1.995 -1.821 2.186; H 2.433 -2.465 2.789; H 1.128 -2.196 1.930; O 1.045 3.099 1.617; H 1.042 2.910 0.655; H 1.784 3.702 1.782; O -0.164 -3.684 -1.283; H 0.604 -3.300 -1.771; H 0.116 -4.576 -1.029; O 1.474 -0.541 -4.387; H 0.494 -0.463 -4.344; H 1.796 0.201 -3.824; O -2.577 2.111 4.488; H -2.137 1.231 4.387; H -2.107 2.551 5.213; O 2.441 1.392 -2.592; H 2.953 0.784 -2.035; H 1.698 1.660 -2.007; O 1.973 -2.421 -2.492; H 2.772 -2.917 -2.723; H 1.803 -1.797 -3.251; O -2.788 -1.812 2.072; H -3.093 -2.625 2.503; H -2.372 -1.276 2.790; O -1.365 -0.238 3.817; H -0.651 0.057 3.199; H -0.912 -0.747 4.507; O 3.297 -3.544 3.898; H 2.693 -4.072 4.444; H 3.840 -4.201 3.434; O -2.962 5.080 -2.340; H -2.743 5.939 -1.951; H -2.168 4.521 -2.170"}], "notes_on_the_results": {"doubts": ["[Ru(C₄H₄O₆)(H₂O)₃]: In a cluster with outer waters: It has an imaginary wavenumber of 128i cm⁻¹, which was counted as real, so it may not be a minimum."]}, "run_times": ["a search by a learned potential (OrbMol-v2, with a cheap continuum), with single points by B3LYP-D4 in C-PCM water in PySCF, 2 runs (30 atoms): 1,370 to 2,625 s each on 16 vCPUs (AMD EPYC).", "relaxation of the likeliest forms by B3LYP-D4 in C-PCM water, in PySCF, 4 runs (30 atoms): 930 to 2,022 s each on 16 vCPUs (AMD EPYC).", "a search by a learned potential (OrbMol-v2, with a cheap continuum), with single points and forces by B3LYP-D4 in C-PCM water in PySCF, 3 runs (30 atoms): 1,267 to 2,020 s each on 16 vCPUs (AMD EPYC).", "a search by a learned potential (OrbMol-v2, with a cheap continuum), with single points by B3LYP-D4 in C-PCM water in PySCF (3 atoms): 18 s on 8 vCPUs (AMD EPYC).", "relaxation of the likeliest forms by B3LYP-D4 in C-PCM water, in PySCF (3 atoms): 17 s on 4 vCPUs (AMD EPYC).", "vibrations by B3LYP-D4 in C-PCM water, in PySCF, 2 runs (2 to 3 atoms): 5 to 7 s each on 4 vCPUs (AMD EPYC).", "def2-TZVPD single points in PySCF, in four functionals in SMD water, and in ωB97M-V also in C-PCM and a vacuum, 2 runs (2 to 3 atoms): 5 to 11 s each on 4 vCPUs (AMD EPYC).", "def2-TZVPD single points in PySCF, in four functionals in SMD water, and in ωB97M-V also in C-PCM and a vacuum, 12 runs (24 to 30 atoms): 635 to 1,712 s each on 8 vCPUs (AMD EPYC, Intel Xeon).", "vibrations by B3LYP-D4 in C-PCM water, in PySCF, 3 runs (27 to 30 atoms): 818 to 924 s each on 32 vCPUs (AMD EPYC).", "a search of outer waters by a learned potential (OrbMol-v2, with a cheap continuum), 5 runs (60 to 66 atoms): 1,324 to 1,539 s each on 32 vCPUs (AMD EPYC).", "relaxation with outer waters by B3LYP-D4 in C-PCM water, in PySCF, 5 runs (60 to 66 atoms): 895 to 3,046 s each on 32 vCPUs (AMD EPYC).", "def2-TZVPD single points in PySCF, in three functionals in SMD water, 5 runs (60 to 66 atoms): 1,643 to 3,027 s each on 32 vCPUs (AMD EPYC, Intel Xeon).", "vibrations with outer waters by B3LYP-D4 in C-PCM water, in PySCF, 9 runs (60 to 63 atoms): 2,231 to 4,668 s each on 32 vCPUs (AMD EPYC, Intel Xeon).", "vibrations by B3LYP-D4 in C-PCM water, in PySCF, 2 runs (24 to 30 atoms): 1,000 to 2,356 s each on 16 vCPUs (AMD EPYC).", "relaxation by B3LYP-D4 in C-PCM water, in PySCF (2 atoms): 17 s on 4 vCPUs (AMD EPYC)."]}